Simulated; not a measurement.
{"formula": "Au3Zn4", "space_group": "Immm", "property": "plasma frequency and Fermi velocity", "method": {"name": "r²SCAN", "program": "The DFT code and BoltzTraP2 26.3.1", "known_error": "In our tests on 28 metals, its plasma frequencies missed the measured ones by 13% in the median and were mostly too high, most of all in the magnets Fe and FeSn, at 1.7 and 2.6 times the measured."}, "notes": ["BoltzTraP2 interpolated the bands from 850 irreducible k-points. The sums over the Fermi surface are at 300 K, without spin–orbit coupling. The plasma frequency is Drude's, unscreened. All electrons are taken to have one mean free path λ, which isn't calculated. Correlations that make electrons heavier are left out."], "values": {"plasma_frequency_eV": 8.04, "rms_fermi_velocity_1e5_m_per_s": 12.6, "resistivity_times_mean_free_path_1e-16_ohm_m2": 10.0, "lowest_plasma_frequency_eV": 6.87, "highest_plasma_frequency_eV": 8.63, "resistivity_times_mean_free_path_along_best_axis_1e-16_ohm_m2": 9.08, "resistivity_times_mean_free_path_along_worst_axis_1e-16_ohm_m2": 12.5}, "structure": {"cell": {"a": 3.21, "b": 3.439, "c": 19.661}, "sites": [["Au", "2a", 0, 0, 0], ["Au", "4i", 0, 0, 0.1477], ["Zn", "4i", 0, 0, 0.2852], ["Zn", "4i", 0, 0, 0.4279]], "relaxed_in": "r²SCAN", "starting_structure": "a calculated one from the Alexandria database"}, "ground_state": {"method": "r²SCAN", "program": "dft", "energy_above_hull_meV_per_atom": 17, "magnetic_order": "none"}, "notes_on_the_results": {"notes": ["The plasma frequency is 8.63 eV along b, 8.48 along a and 6.87 along c, with a root mean square of 8.04. On their own k-mesh, these sums have 0.24 states per eV and atom at the Fermi level.", "The resistivity times λ is 9.08 × 10⁻¹⁶ Ω m² along b, 9.12 along a and 12.5 along c, with a harmonic mean of 10.0."]}, "run_times": {"this_property": ["r²SCAN single point with band energies (7 atoms, 392 k-points, bands at 128 k-points): 17 s on 4 vCPUs (AMD EPYC).", "r²SCAN single point with band energies, 4 runs (7 atoms, 392 k-points): from 10 s (bands at 335 k-points) to 14 s (bands at 320 k-points) on 16 vCPUs (AMD EPYC), summing to 49 s.", "BoltzTraP2, band interpolation and Boltzmann transport, 3 runs (7 atoms, 4 bands): from 12 s (335 irreducible k-points) to 14 s (850 irreducible k-points) on 4 vCPUs (AMD EPYC), summing to 39 s.", "Together these used 17 vCPU-minutes."]}}